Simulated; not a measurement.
{"formula": "RbCaUBr6", "space_group": "P-31c", "property": "band gap", "method": {"name": "HSE06, without phonons or spin–orbit coupling", "program": "dft", "known_error": "We have no test on such magnets, and in our tests on four magnetic dioxides of actinides HSE06 missed the measured gap by 0.3 eV on average."}, "notes": ["Spin–orbit coupling, which is left out, splits a partly filled f shell, and may change this gap markedly.", "Coordinates of k are in the reciprocal axes of the conventional cell.", "The remaining notes are on the crystal's structure and ground state.", "The ground state's moments on uranium are the spins alone, without the orbital moments that spin–orbit coupling brings. The real moments on uranium, and their order, may be quite different, or they may vanish.", "r²SCAN+U can choose the wrong magnetic order, or give one to a crystal that really has none."], "caution": "The crystal's structure or ground state is in some doubt; see the notes after the results.", "values": {"band_gap_eV": 3.3, "gap_type": "direct", "valence_top_at": "M", "conduction_bottom_at": "M", "least_direct_gap_eV": 3.3, "band_gap_with_spin_orbit_eV": null, "sizes_of_the_largest_moments_within_atomic_spheres_μB": {"U": 2.79}}, "structure": {"cell": {"a": 7.588, "c": 14.674}, "sites": [["Rb", "2b", 0, 0, 0], ["Ca", "2c", "1/3", "2/3", 0.25], ["U", "2d", "2/3", "1/3", 0.25], ["Br", "12i", 0.0029, 0.3732, 0.1368]], "relaxed_in": "r²SCAN+U (U = 1 eV on uranium)", "starting_structure": "a calculated one from the Alexandria database"}, "ground_state": {"method": "r²SCAN+U", "program": "dft", "energy_above_hull_meV_per_atom": 16, "band_gap_eV": 2.54, "band_gap_with_spin_orbit_eV": 2.29, "magnetic_order": "ferromagnetic", "kind_of_order_is_decided_in_this_method": false}, "notes_on_the_results": {"notes": ["Both edges belong to the majority spin.", "The valence bands are as high at a point near k = (0.32, 0.32, 0.06), to within 0.01 eV.", "HSE06 with spin–orbit coupling isn't set up here for magnets. The change that the coupling makes in r²SCAN+U would leave a gap of 3.06 eV, but what it does to this partly filled shell there needn't hold in HSE06.", "The remaining notes are on the crystal's structure and ground state.", "The magnetic order is undecided, since the lowest states are too close to rank with confidence. The spins lie 7.6 Å or more apart and hardly couple, so they would be paramagnetic at all but the lowest temperatures."]}, "run_times": {"this_property": ["HSE06 single point with band energies (18 atoms, 12 k-points, bands at 3 k-points, spin-polarised): 7.6 min on 16 vCPUs (Intel Xeon).", "HSE06 single point with band energies (18 atoms, 12 k-points, bands at 3 k-points, spin-polarised): 6.0 min on 32 vCPUs (AMD EPYC).", "PBEsol+U single point, 7 runs (18 atoms, 4 k-points, spin-polarised): 21 s to 4.3 min each on 4 vCPUs (Intel Xeon), summing to 18 min.", "PBEsol+U search for the lowest filling of the orbitals (18 atoms, 4 k-points, spin-polarised, light settings): 3.9 min on 4 vCPUs (Intel Xeon).", "Together these used 6.7 vCPU-hours."]}}